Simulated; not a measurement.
{"formula": "BaHgS2", "space_group": "Pmc2_1", "property": "the gap in a hybrid whose exact exchange follows the crystal's screening at every distance", "method": {"name": "a range-separated dielectric-dependent hybrid, starting from the crystal as relaxed in r²SCAN+rVV10", "program": "dft", "run_in": "DD-RSH-CAM with spin–orbit coupling", "in_general": "DD-RSH-CAM (Chen et al., 2018, Phys. Rev. Materials 2, 073803) has full exact exchange at short range, and at long range a share 1/ε∞, by r²SCAN. Elements beyond Ni bring spin–orbit coupling, except beside some lanthanides. Zero-point motion is omitted. On 37 semiconductors without O or Cu, at measured cells, its mean error was 0.16 eV, and plain HSE06's 0.22. Many oxides' gaps are 0.5 to 1 eV too wide. The DFT code gives the permittivity, the screening and the levels. Our own scripts fit the range, and find the band edges, taking levels between the k-mesh's points from a like hybrid of shorter range."}, "structure": {"cell": {"a": 4.218, "b": 14.363, "c": 7.337}, "sites": [["Ba", "2a", 0, 0.1015, 0], ["Ba", "2a", 0, 0.3911, 0.3221], ["Hg", "2b", 0.5, 0.142, 0.5035], ["Hg", "2b", 0.5, 0.3523, 0.8395], ["S", "2a", 0, 0.2234, 0.6155], ["S", "2b", 0.5, 0.0159, 0.2745], ["S", "2b", 0.5, 0.262, 0.1067], ["S", "2b", 0.5, 0.4688, 0.6142]], "relaxed_in": "r²SCAN+rVV10", "starting_structure": "a measured one from the Crystallography Open Database"}, "values": {"band_gap_by_DD-RSH-CAM_in_eV": 2.39, "excess_of_the_least_direct_gap_over_the_band_gap_by_DD-RSH-CAM_in_eV": 0.06, "electronic_permittivity_by_r²SCAN": 6.12, "inverse_range_of_the_screening_in_Å⁻¹": 1.23}, "notes_on_the_results": {"notes": ["The DFT code calculated the crystal as relaxed in r²SCAN+rVV10, with no atom moved, and made its orbitals self-consistent in the dielectric-dependent hybrid DD-RSH-CAM. Here its share of exact exchange falls from 100% at short range to 16.3% at long range, and the rest is PBE's. The share is half way down when two electrons are 0.39 Å apart.", "The share at long range is the inverse of the electronic permittivity, which by perturbation theory in r²SCAN is 6.12, the mean of the principal values 6.02, 6.13 and 6.22.", "The inverse range, μ = 1.23 Å⁻¹, is fitted to the screening, as calculated at 1878 wavevectors in the random-phase approximation on r²SCAN's bands.", "Band gap in DD-RSH-CAM, with spin–orbit coupling: 2.39 eV, indirect, from a point near k = (0.06, 0, 0) to the zone-boundary point k = (0, 0.5, 0). At their nearest, the two edges' k-points lie 0.24 Å⁻¹ apart. The least direct gap is 2.46 eV, at the zone-boundary point k = (0, 0.5, 0). Without the coupling the band gap is 2.42 eV. The change that the coupling makes was found on a coarser k-mesh. Here k is in the reciprocal axes of the conventional cell."]}, "run_times": {"this_calculation": ["r²SCAN DFPT permittivity and Born charges with their ground state (16 atoms, 60 k-points, further k-points of its own for the field's response): 55 s on 16 vCPUs (AMD EPYC).", "RPA@r²SCAN dielectric matrix at one q-point with its ground state (16 atoms, 2 k-points, 1,854 empty bands, 150 eV screening cutoff): 49 s on 16 vCPUs (AMD EPYC).", "DD-RSH-CAM single point (16 atoms, 32 k-points): 74 s on 32 vCPUs (AMD EPYC).", "DD-RSH-CAM single point (16 atoms, 8 k-points): 50 s on 16 vCPUs (Intel Xeon).", "DD-RSH-CAM's screened stand-in single point with band energies (16 atoms, 32 k-points, bands at 4 k-points): 2.2 min on 32 vCPUs (AMD EPYC).", "DD-RSH-CAM's screened stand-in single point with band energies (16 atoms, 8 k-points, bands at 4 k-points): 80 s on 16 vCPUs (Intel Xeon).", "r²SCAN+SOC single point with band energies (16 atoms, 12 k-points, with a search for the band edges over many further k-points): 23 s on 16 vCPUs (AMD EPYC).", "DD-RSH-CAM+SOC single point (16 atoms, 8 k-points): 4.9 min on 16 vCPUs (AMD EPYC).", "DD-RSH-CAM's screened stand-in+SOC single point with band energies (16 atoms, 8 k-points, bands at 3 k-points): 5.2 min on 32 vCPUs (Intel Xeon).", "Together these used 7.1 vCPU-hours."]}}